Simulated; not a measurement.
{"formula": "LiNbF6", "space_group": "R-3", "property": "surface energy and band edges", "of": {"face": "(0 1 -1 2)", "termination": "F, with 2 F at 1.44 Å beneath it as cut"}, "method": {"name": "r²SCAN on a slab, with HSE06 for the band edges that are marked so", "program": "dft", "known_error": "In our tests on ten faces, ionisation energies were on average 0.4 eV off in HSE06 and 0.8 in r²SCAN, and up to 1.1 and 1.7 too low (MgO), and seven faces' affinities 0.3 and 0.4 eV off on average, and up to 0.9 and 1.2; the surface energy is untested."}, "notes": ["The band edges are the crystal's own, and leave out the face's states in the gap.", "The cut parts a slightly buckled plane of atoms, and a face that ends in the whole plane can have very different values.", "The cut breaks 7.1 Li–F (2.01 Å) bonds per nm², for the two new faces together.", "The slab is bare and stoichiometric. A learned potential (PET-OMat) chose its cut and starting positions, from which r²SCAN relaxed it, with its middle held. A reconstruction may have been missed.", "The remaining notes are on the crystal's structure and ground state.", "The gap of a halide in r²SCAN is typically 25 to 35% too narrow, by our tests."], "caution": "Some of these results are doubtful; see the notes after them.", "values": {"surface_energy_J_per_m2": 0.14, "ionisation_energy_eV": 10.88, "electron_affinity_eV": 4.74, "ionisation_energy_hse06_eV": 12.03, "electron_affinity_hse06_eV": 4.42, "gap_at_face_eV": 5.95, "filled_surface_states_above_valence_top_eV": 0.18, "tensile_surface_stress_averaged_over_directions_N_per_m": 0.1, "outer_atoms_move_out_from_slab_middle_A": {"F": 0.09}}, "structure": {"cell": {"a": 5.203, "c": 13.611}, "sites": [["Li", "3a", 0, 0, 0], ["Nb", "3b", 0, 0, 0.5], ["F", "18f", 0.0091, 0.4027, 0.2475]], "relaxed_in": "r²SCAN", "starting_structure": "a calculated one from the Materials Project", "slab": {"atoms": 40, "thickness_A": 18.8, "surface_cell": {"a": 5.2, "b": 5.44, "gamma": 90.0}}}, "ground_state": {"method": "r²SCAN", "program": "dft", "energy_above_hull_meV_per_atom": 0, "magnetic_order": "none"}, "notes_on_the_results": {"notes": ["The face is weakly bound and r²SCAN lacks long-range dispersion forces, so its surface energy may be too low.", "The gap is wider than any in our tests, so the band edges may be off by more than in those."]}, "run_times": {"this_property": ["The learned potential PET-OMat, first guess at the structure, which DFT may not use (8 atoms): 12 s on 4 vCPUs (AMD EPYC).", "The learned potential PET-OMat, screening and relaxations of candidate slabs, 3 runs (at most 128 atoms): from 1.7 min (1 face) to 7.7 min (14 faces) on 16 vCPUs, summing to 13 min.", "r²SCAN relaxation in a fixed cell, 6 runs (cell with vacuum): from 13 s (24 atoms, 12 k-points, 6 steps) to 53 s (56 atoms, 6 k-points, 6 steps) on 16 vCPUs (Intel Xeon), summing to 3.5 min.", "r²SCAN single point, 6 runs: from 7 s (8 atoms, 108 k-points) to 38 s (24 atoms, 16 k-points, cell with vacuum) on 4 vCPUs (Intel Xeon), summing to 2.0 min.", "r²SCAN single point, 6 runs (cell with vacuum): from 11 s (40 atoms, 16 k-points) to 36 s (48 atoms, 12 k-points) on 16 vCPUs, summing to 1.9 min.", "r²SCAN single point with band energies, 3 runs (cell with vacuum): from 43 s (40 atoms, 16 k-points, bands at 38 k-points) to 52 s (80 atoms, 9 k-points, bands at 17 k-points) on 16 vCPUs (Intel Xeon), summing to 2.4 min.", "r²SCAN single point with band energies (8 atoms, 4×4×4 k-mesh, bands at 1 k-point): 10 s on 4 vCPUs (Intel Xeon).", "HSE06 single point with band energies (8 atoms, 4×4×4 k-mesh, bands at 1 k-point): 10 s on 16 vCPUs (AMD EPYC).", "HSE06 single point, 3 runs (cell with vacuum): from 32 s (24 atoms, 9 k-points) to 71 s (56 atoms, 4 k-points) on 16 vCPUs (Intel Xeon), summing to 2.5 min.", "Together these used 6.4 vCPU-hours.", "These runs were for 3 cuts of its faces together."]}}